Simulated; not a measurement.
{"formula": "CaGa2MoO6", "space_group": "C2/c", "property": "altermagnetism and spin splitting", "method": {"name": "r²SCAN+U (U = 2.7 eV on Mo)", "program": "dft", "known_error": "Its classing of a given order agreed with a second analysis for all 137 antiferromagnets in our tests, so it is as sure as the calculated order and structure."}, "notes": ["The remaining notes are on the crystal's structure and ground state.", "The gap in r²SCAN+U may be too narrow, but a U on Mo or W can also open a gap in a crystal that is really a metal.", "r²SCAN+U can choose the wrong magnetic order, or give one to a crystal that really has none."], "values": {"is_altermagnet": false, "largest_spin_moment_within_a_sphere_μB": 1.1}, "structure": {"cell": {"a": 9.644, "b": 9.565, "c": 5.421, "beta": 98.72}, "sites": [["Ca", "4e", 0, 0.0893, 0.25], ["Ga", "8f", 0.187, 0.4089, 0.2988], ["Mo", "4e", 0, 0.7227, 0.25], ["O", "8f", 0.1054, 0.2729, 0.0902], ["O", "8f", 0.1214, 0.1125, 0.646], ["O", "8f", 0.139, 0.4242, 0.6224]], "relaxed_in": "r²SCAN+U (U = 2.7 eV on Mo)", "starting_structure": "a calculated one from the Alexandria database"}, "ground_state": {"method": "r²SCAN+U", "program": "dft", "energy_above_hull_meV_per_atom": 57, "magnetic_order": "antiferromagnetic"}, "notes_on_the_results": {"notes": ["In the calculated order, spins are opposed in all of the Mo–Mo pairs at 5.05 Å and in all at 5.19 Å. The real crystal's pattern can be another.", "It isn't an altermagnet, since an inversion takes one spin's atoms to the other's, which makes the two spins' bands the same at every k-point. None of the orders that were searched is one."]}}